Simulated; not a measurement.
{"formula": "LaNb3O9", "space_group": "C2", "property": "relaxed structure and formation energy", "method": {"name": "r²SCAN", "program": "dft", "known_error": "On oxides and halides in our tests, it missed measured formation enthalpies by 0.07 eV per atom and volumes by 1% on average. Its competing phases and elements may have used any of our builds. Put on one zero, their energies agreed within 0.13 meV per atom in nine of ten, but about one magnetic run in fifty ended in another state."}, "notes": ["A learned potential took the relaxation's first steps, and DFT finished it. No distortion of lower symmetry was looked for, except any that an order of spins or orbitals brings, so the crystal may be unstable against one.", "The hull is built from a list of measured and predicted phases of these elements, in the same method. Most of those were relaxed by a learned potential and then loosely by DFT, which in a few left the potential's cell as it was.", "In our tests the cohesive energies of 22 transition metals missed by 0.4 eV per atom on average, and a compound carries its elements' errors in proportion.", "A label such as Nb1 counts that element's sites, in the structure's order.", "The formation energy is relative to double hcp La, bcc Nb and O₂ molecules.", "The gap in r²SCAN is typically 20 to 30% too narrow, by our tests."], "caution": "Some of these results are doubtful; see the notes after them.", "values": {"formation_energy_eV_per_atom": -3.116, "energy_above_hull_meV_per_atom": 25, "cohesive_energy_eV_per_atom": 6.87, "band_gap_eV": 2.6, "density_g_per_cm3": 5.05, "volume_Å3_per_atom": 14.19, "magnetic_order": "none", "dimensions_of_bonding": 3, "is_polar": true, "nearest_neighbours_Å": {"Nb–O": 1.86, "La–O": 2.58}, "neighbours": {"La": "12 O at 2.58 to 2.98 Å [LaO₁₂ cuboctahedron]", "Nb1, Nb2 and Nb3": "6 O at 1.86 to 2.15 Å [NbO₆ octahedron, uneven bonds, angles 75 to 102°]", "O1, O8 and O9": "2 Nb at 1.93 to 2.15 Å (164 to 173° apart) and 2 La at 2.58 to 2.82 Å", "O2 and O7": "2 Nb at 1.89 to 1.94 Å (172° apart)", "O3, O4, O5 and O6": "2 Nb at 1.86 to 2.07 Å (164 to 168° apart) and 1 La at 2.60 to 2.72 Å", "O10": "2 Nb at 2.07 and 2.13 Å (164° apart) and 3 La (1 at 2.60, 1 at 2.61 and 1 at 2.98 Å)"}, "shortest_distances_of_other_pairs_Å": {"La–Nb": 3.44, "Nb–Nb": 3.81, "La–La": 3.89}, "lowest_mixture_of_other_formulas": [{"formula": "LaNb7O19", "space_group": "P321", "share_of_atoms": 0.692, "formation_energy_eV_per_atom": -3.012, "structure_is_from": "the Materials Project"}, {"formula": "LaNbO4", "space_group": "C2/c", "share_of_atoms": 0.308, "formation_energy_eV_per_atom": -3.424, "structure_is_from": "the Materials Project"}], "energy_above_that_mixture_meV_per_atom": 23}, "measured": ["Measured on LaNb3O9 (perovskite): band gap 3.22 eV."], "structure": {"cell": {"a": 16.776, "b": 5.578, "c": 9.688, "beta": 125.5}, "sites": [["La", "4c", 0.1691, 0, 0.3373], ["Nb", "4c", 0.0755, 0.501, 0.4109], ["Nb", "4c", 0.0844, 1.0042, 0.9174], ["Nb", "4c", 0.2479, 1.0007, 0.762], ["O", "2a", 0, 0.9838, 0], ["O", "2b", 0, 0.4761, 0.5], ["O", "4c", 0.0092, 0.2203, 0.2527], ["O", "4c", 0.009, 0.7403, 0.249], ["O", "4c", 0.164, 0.7403, 0.0972], ["O", "4c", 0.1659, 0.2214, 0.0984], ["O", "4c", 0.1662, 0.978, 0.8364], ["O", "4c", 0.1734, 0.2219, 0.5761], ["O", "4c", 0.1736, 0.7238, 0.5767], ["O", "4c", 0.1751, 0.4663, 0.3512]], "relaxed_in": "r²SCAN", "before_relaxation": {"source": "a calculated one from the Alexandria database", "space_group": "C2", "cell": {"a": 16.946, "b": 5.689, "c": 9.795, "beta": 125.26}, "sites": [["La", "4c", 0.1702, 0, 0.3395], ["Nb", "4c", 0.0757, 0.4945, 0.4102], ["Nb", "4c", 0.0841, 0.9979, 0.9173], ["Nb", "4c", 0.249, 0.9941, 0.7627], ["O", "2a", 0, 0.9708, 0], ["O", "2b", 0, 0.4648, 0.5], ["O", "4c", 0.0093, 0.2101, 0.2523], ["O", "4c", 0.0096, 0.731, 0.2498], ["O", "4c", 0.1642, 0.7313, 0.0982], ["O", "4c", 0.1656, 0.2109, 0.0984], ["O", "4c", 0.1665, 0.9673, 0.8364], ["O", "4c", 0.1734, 0.2051, 0.5739], ["O", "4c", 0.1749, 0.707, 0.5774], ["O", "4c", 0.1756, 0.4462, 0.352]]}}, "notes_on_the_results": {"notes": ["Through its 12 O, La shares faces with 2 La and 8 Nb, and corners with 3 La. Through their 6 O, Nb1 and Nb3 each share faces with 3 La, and corners with 6 Nb (Nb–O–Nb 164 to 172°). Through its 6 O, Nb2 shares faces with 2 La, and corners with 6 Nb (Nb–O–Nb 164 to 173°).", "The crystal lies 25 meV per atom above another structure of this formula, one from Alexandria in space group P2_1/m. That structure has a formation energy of −3.140 eV per atom and 13.1 Å³ per atom, and is listed with 26 atoms in its primitive cell. On its own mesh of k-points, that structure's gap is 3.1 eV in r²SCAN.", "No moments survive from a start with parallel spins.", "Whether the band gap is direct is left open, since the calculated cell is nearly 3 copies of a smaller one, whose bands it folds together."]}, "run_times": {"relaxation_and_ground_state": ["The learned potential PET-MAD, first guess at the structure, which DFT may not use (26 atoms): 16 s on 4 vCPUs (AMD EPYC).", "r²SCAN single point, 2 runs (26 atoms): 14 s (36 k-points, spin-polarised) and 22 s (120 k-points) on 16 vCPUs (AMD EPYC).", "r²SCAN relaxation (26 atoms, 36 k-points, 7 steps): 18 s on 16 vCPUs (AMD EPYC).", "r²SCAN single point with band energies, 2 runs (26 atoms, 36 k-points): 30 s (bands at 74 k-points) and 40 s (bands at 65 k-points) on 16 vCPUs (AMD EPYC).", "Together these used 34 vCPU-minutes."]}}